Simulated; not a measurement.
{"formula": "Sr2In2O5", "space_group": "C2/m", "property": "point defect", "of": {"defect": "interstitial H"}, "method": {"name": "r²SCAN supercell at one k-point, searched from several starting structures in PBEsol, corrected for its size, and set against HSE06's band edges", "program": "VASP 6.6.1, with our DFT code for the band edges and the permittivity, and pydefect 0.10.1 for the correction", "known_error": "Hydrogen's levels were 0.07 eV from measured ones on average in eight semiconductors, though in wide gaps it came out deep where a shallow state is also seen; formation energies were 0.5 eV off for Schottky and Frenkel pairs, nearly all in halides, and a like calculation of neutral oxygen vacancies was 0.8 eV off."}, "notes": ["Charges from +1 to −1 were calculated, in a supercell of 72 atoms whose images lie 10.6 Å apart. There, at one mean-value k-point, away from Γ, VASP relaxed eleven defect structures with PBEsol, and then, with r²SCAN, the best at each charge that the defect held. A relaxation stops, often at its first step in the second functional, once it is predicted to gain under 4 meV more in the first or 8 meV in the second, and that gain is counted. One that runs out of steps may have up to 50 meV left. The size correction (after Kumagai and Oba) uses a static permittivity of 10.8 to 18.6 by axis.", "Only its likeliest places were calculated, so a lower one may have been missed. Only the nearest neighbours are listed, so longer bonds may be left out. HSE06 often makes so wide a gap too narrow, by a few tenths of an eV or, in the widest, by over 2 eV, so levels may lie further from one edge or both than is given, and one just inside the true gap may be missed. The edges' error also passes into the formation energies of charged states, and of those with a shallow or localised carrier.", "The remaining notes are on the crystal's structure and ground state.", "The gap of an oxide of Zn, Cd, In or tetravalent Sn in r²SCAN is often half the real one."], "caution": "The crystal's structure or ground state is in some doubt; see the notes after the results.", "values": {"host_band_gap_eV": 3.03, "stable_charges": [1, 0], "transition_levels": [{"charges": "+1/0", "above_valence_band_eV": 3.01, "below_conduction_band_eV": 0.02, "kind": "shallow donor"}], "formation_energy_with_fermi_level_at_valence_band_top_eV": {"+1": -1.54, "0": 1.47, "-1": 5.0}, "formation_energy_with_fermi_level_in_mid_gap_eV": -0.03, "growth_for_these_energies": {"favours_the_defect": "most", "chemical_potentials_from_elements_at_0_K_eV": {"H": -0.71}, "in_equilibrium_with": ["H₂ gas at 1000 K and 1 bar"]}}, "structure": {"cell": {"a": 11.621, "b": 4.124, "c": 6.694, "beta": 123.84}, "sites": [["Sr", "4i", 0.3756, 0, 0.7252], ["In", "4i", 0.1117, 0, 0.8079], ["O", "2a", 0, 0, 0], ["O", "4i", 0.122, 0, 0.4998], ["O", "4i", 0.3497, 0, 0.0836]], "relaxed_in": "r²SCAN", "starting_structure": "a calculated one from the Alexandria database"}, "ground_state": {"method": "r²SCAN", "program": "our DFT code", "energy_above_hull_meV_per_atom": 87, "magnetic_order": "none"}, "notes_on_the_results": {"notes": ["Aligned by the mean electrostatic potential, HSE06's valence-band top lies 0.64 eV below r²SCAN's, and its conduction-band bottom 0.17 eV above r²SCAN's, whose gap is 2.22 eV with the supercell's settings. Unless it is said below, a deep level stays put while those edges move, so its depth changes by that edge's shift.", "The level (+1/0) is shallow: no deeper state of its electron was found by a search that began in PBEsol, and a hydrogen-like model with a calculated band mass of 0.3 free-electron masses binds it by roughly 0.022 eV. No negative state was found to be stable in the gap (though the crossing (+1/−1) lies only 0.24 eV inside the conduction band).", "At a charge of +1, it has 1 O at 0.99 Å.", "At a charge of −1 it or the atoms near it can rearrange, but the best such structure that was found misses being stable by 0.51 eV where it comes nearest: it has 3 Sr at 2.38 to 2.47 Å, 3 In at 2.40 to 2.89 Å and 7 O at 2.45 to 2.83 Å.", "H₂ is taken as no richer than at 1000 K and 1 bar, and all else is at 0 K. Steam and hydrogen's other gaseous compounds are counted only as solids at 0 K, so in a crystal that hydrogen reduces easily the true formation energy is higher. With the Fermi level less than 1.54 eV above the valence-band top its energy is below zero, so it would form until it had pushed the Fermi level back.", "The remaining notes are on the crystal's structure and ground state.", "Another structure of this formula, a measured one (COD 2002271) in space group Ima2, lies 41 meV per atom below the crystal."]}, "run_times": {"this_property": ["Our DFT code, r²SCAN single point (9 atoms, 72 k-points): 4 s on 4 vCPUs (AMD EPYC).", "Our DFT code, HSE06 single point with band energies (9 atoms, 72 k-points, bands at 3 k-points): 80 s on 16 vCPUs (Intel Xeon).", "Our DFT code, r²SCAN single point with band energies (9 atoms, 135 k-points, bands at 4 k-points): 4 s on 4 vCPUs (AMD EPYC).", "Our DFT code, r²SCAN DFPT Γ-point phonons, permittivity and Born charges with their ground state (9 atoms, 120 k-points, further k-points of its own for the field's response): 32 s on 16 vCPUs (AMD EPYC).", "pydefect, finite-size charge corrections, 12 runs: 2 to 3 s each on 4 vCPUs (AMD EPYC), summing to 26 s.", "Its runs, timed or not, include those on the perfect crystal, and any on an element, but not those behind its hull of competing phases."]}}